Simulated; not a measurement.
{"formula": "ZnIn2S4", "space_group": "P-3m1", "property": "infrared spectrum", "method": {"name": "r²SCAN+rVV10, from the harmonic vibrations at Γ and the Born charges, with the response to a field in r²SCAN", "program": "dft", "known_error": "In our tests of r²SCAN on 200 measured infrared and Raman lines of 41 crystals, half of the frequencies were within 1.6% and nine in ten within 7%, soft ones worst, but no intensity was compared with a measurement."}, "notes": ["By symmetry, the optical modes are 7A1g + 7Eg, seen in Raman spectra alone; and 6A2u + 6Eu, seen in infrared spectra alone.", "Only a few kinds of bond are examined in naming a mode's motion, so it may also stretch others.", "The lines are at their harmonic, transverse frequencies. Stability away from Γ wasn't calculated. Intensities are areas, averaged over directions and for a mole of the formula as it's written. A relative one has the largest as 100, and is null where symmetry forbids the line. Brackets give the direction of the field that is absorbed. Only the main shares of the kinetic energy are given."], "caution": "Some of these results are doubtful; see the notes after them.", "structure": {"cell": {"a": 3.883, "c": 24.776}, "sites": [["Zn", "2d", "1/3", "2/3", 0.0421], ["In", "2c", 0, 0, 0.2316], ["In", "2d", "1/3", "2/3", 0.6068], ["S", "2d", "1/3", "2/3", 0.1835], ["S", "2d", "1/3", "2/3", 0.4388], ["S", "2d", "1/3", "2/3", 0.703], ["S", "2d", "1/3", "2/3", 0.9384]], "relaxed_in": "r²SCAN+rVV10", "starting_structure": "a calculated one from the Materials Project"}, "values": {"infrared_active_lines": 12, "strongest_line_cm-1": 246, "its_intensity_km_per_mol": 677, "total_intensity_km_per_mol": 2086, "highest_polar_longitudinal_frequency_cm-1": 397, "lines": [{"frequency_cm-1": 17, "symmetry": "Eu (⊥ c)", "relative_intensity": 0, "raman_active": false, "kinetic_energy": "In 48%, Zn 27%, S 25%"}, {"frequency_cm-1": 17, "symmetry": "Eg", "relative_intensity": null, "raman_active": true, "kinetic_energy": "In 69%, S 31%"}, {"frequency_cm-1": 27, "symmetry": "Eu (⊥ c)", "relative_intensity": 0, "raman_active": false, "kinetic_energy": "In 46%, S 28%, Zn 25%"}, {"frequency_cm-1": 28, "symmetry": "Eg", "relative_intensity": null, "raman_active": true, "kinetic_energy": "In 80%, S 20%"}, {"frequency_cm-1": 32, "symmetry": "A1g", "relative_intensity": null, "raman_active": true, "kinetic_energy": "In 72%, S 28%"}, {"frequency_cm-1": 40, "symmetry": "A2u (∥ c)", "relative_intensity": 0, "raman_active": false, "kinetic_energy": "Zn 54%, S 29%, In 17%"}, {"frequency_cm-1": 77, "symmetry": "Eg", "relative_intensity": null, "raman_active": true, "kinetic_energy": "Zn 70%, S 30%"}, {"frequency_cm-1": 97, "symmetry": "A1g", "relative_intensity": null, "raman_active": true, "kinetic_energy": "Zn 100%"}, {"frequency_cm-1": 125, "symmetry": "A2u (∥ c)", "relative_intensity": 1, "raman_active": false, "kinetic_energy": "In 73%, S 27%"}, {"frequency_cm-1": 129, "symmetry": "A1g", "relative_intensity": null, "raman_active": true, "kinetic_energy": "In 75%, S 25%"}, {"frequency_cm-1": 132, "symmetry": "Eg", "relative_intensity": null, "raman_active": true, "kinetic_energy": "S 90%", "motion": "stretches In–S"}, {"frequency_cm-1": 132, "symmetry": "Eu (⊥ c)", "relative_intensity": 36, "raman_active": false, "kinetic_energy": "S 90%", "motion": "stretches In–S"}, {"frequency_cm-1": 215, "symmetry": "A2u (∥ c)", "relative_intensity": 35, "raman_active": false, "kinetic_energy": "S 70%, Zn 28%", "motion": "stretches Zn–S"}, {"frequency_cm-1": 229, "symmetry": "A1g", "relative_intensity": null, "raman_active": true, "kinetic_energy": "S 99%", "motion": "stretches Zn–S"}, {"frequency_cm-1": 246, "symmetry": "Eu (⊥ c)", "relative_intensity": 100, "raman_active": false, "kinetic_energy": "S 79%, In 21%", "motion": "stretches In–S"}, {"frequency_cm-1": 246, "symmetry": "Eg", "relative_intensity": null, "raman_active": true, "kinetic_energy": "S 79%, In 21%", "motion": "stretches In–S"}, {"frequency_cm-1": 259, "symmetry": "Eu (⊥ c)", "relative_intensity": 58, "raman_active": false, "kinetic_energy": "S 80%, In 20%", "motion": "stretches In–S"}, {"frequency_cm-1": 261, "symmetry": "Eg", "relative_intensity": null, "raman_active": true, "kinetic_energy": "S 81%, In 19%", "motion": "stretches In–S"}, {"frequency_cm-1": 271, "symmetry": "A2u (∥ c)", "relative_intensity": 2, "raman_active": false, "kinetic_energy": "S 80%, In 19%"}, {"frequency_cm-1": 279, "symmetry": "A1g", "relative_intensity": null, "raman_active": true, "kinetic_energy": "S 83%, In 17%", "motion": "stretches In–S"}, {"frequency_cm-1": 283, "symmetry": "A2u (∥ c)", "relative_intensity": 2, "raman_active": false, "kinetic_energy": "S 79%, In 20%", "motion": "stretches In–S"}, {"frequency_cm-1": 285, "symmetry": "A1g", "relative_intensity": null, "raman_active": true, "kinetic_energy": "S 80%, In 20%", "motion": "stretches In–S"}, {"frequency_cm-1": 315, "symmetry": "Eu (⊥ c)", "relative_intensity": 55, "raman_active": false, "kinetic_energy": "S 68%, Zn 32%", "motion": "stretches Zn–S"}, {"frequency_cm-1": 325, "symmetry": "Eg", "relative_intensity": null, "raman_active": true, "kinetic_energy": "S 70%, Zn 30%", "motion": "stretches Zn–S"}, {"frequency_cm-1": 388, "symmetry": "A2u (∥ c)", "relative_intensity": 18, "raman_active": false, "kinetic_energy": "S 85%", "motion": "stretches In–S"}, {"frequency_cm-1": 397, "symmetry": "A1g", "relative_intensity": null, "raman_active": true, "kinetic_energy": "S 84%, In 16%", "motion": "stretches In–S"}]}, "ground_state": {"method": "r²SCAN+rVV10", "program": "dft", "energy_above_hull_meV_per_atom": 83, "magnetic_order": "none"}, "notes_on_the_results": {"notes": ["The Born charges, as means over directions and each element's atoms, are 1.97 for Zn, 2.90 for In and −1.94 for S. A line's dipole needn't follow from the mean Born charges, since their principal values run from 1.86 to 3.85 for In and from −2.42 to −0.86 for S.", "The lowest vibration at Γ, at 17 cm⁻¹, is too near zero to tell whether the crystal would distort.", "The remaining notes are on the crystal's structure and ground state.", "The crystal's relaxation moved far from the starting structure.", "The crystal lies 83 meV per atom above another structure of this formula, one from the Materials Project in space group Fd-3m.", "At its size, the gap in r²SCAN+rVV10 is typically 20 to 40% too narrow, by our tests, and can be under half the real one."]}, "run_times": {"this_property": ["r²SCAN+rVV10 finite-difference Γ-point phonons with their ground state (14 atoms, 144 k-points): 1.9 min on 16 vCPUs (AMD EPYC).", "r²SCAN DFPT permittivity and Born charges with their ground state (14 atoms, 144 k-points, 441-point k-mesh for the density and further k-points of its own for the field's response): 1.9 min on 16 vCPUs (AMD EPYC).", "Together these used 59 vCPU-minutes."]}}